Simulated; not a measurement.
{"formula": "C4H6O3", "space_group": "P2_1/c", "property": "electric field gradients and quadrupole couplings", "method": {"name": "r²SCAN+rVV10", "program": "dft", "known_error": "In our tests on 74 crystals, 83 quadrupole couplings of various elements lay typically 10% from the measured ones, and within 25% four times in five, though small ones can be far off."}, "notes": ["The gradients are for atoms at rest. Vzz is the tensor's principal value of largest size. A coupling is the size of eQVzz/h, for the isotope's tabulated quadrupole moment Q (Stone, IAEA, INDC(NDS)-0833, 2021). A site's number counts its element's sites in the structure's order.", "Our tests had no ²H. Where water or a CH₃, NH₃ or NH₄ group turns, a measured coupling is an average, and can be far smaller.", "The remaining notes are on the crystal's structure and ground state.", "In a crystal of molecules, the gap in r²SCAN+rVV10 was typically 35 to 45% narrower than by G₀W₀ in our tests."], "caution": "Some of these results are doubtful; see the notes after them.", "structure": {"cell": {"a": 8.916, "b": 4.585, "c": 11.504, "beta": 113.88}, "sites": [["C", "4e", 0.1727, 0.0906, 0.1573], ["C", "4e", 0.2615, 0.1599, 0.3951], ["C", "4e", 0.2947, 0.0591, 0.8454], ["C", "4e", 0.3069, 0.1601, 0.2814], ["H", "4e", 0.1143, 0.6326, 0.5053], ["H", "4e", 0.1355, 0.1064, 0.3764], ["H", "4e", 0.191, 0.5798, 0.294], ["H", "4e", 0.3545, 0.0714, 0.4815], ["H", "4e", 0.4107, 0.5487, 0.3976], ["H", "4e", 0.5172, 0.2121, 0.2753], ["O", "4e", 0.0347, 0.1981, 0.1247], ["O", "4e", 0.2124, 0.5969, 0.5884], ["O", "4e", 0.4623, 0.0555, 0.3012]], "relaxed_in": "r²SCAN+rVV10", "starting_structure": "a measured one from the Crystallography Open Database"}, "values": {"sites": {"C1": {"Vzz_1e21_V_per_m2": 3.87, "asymmetry": 0.83}, "C2": {"Vzz_1e21_V_per_m2": 2.12, "asymmetry": 0.37}, "C3": {"Vzz_1e21_V_per_m2": 2.02, "asymmetry": 0.2}, "C4": {"Vzz_1e21_V_per_m2": -3.51, "asymmetry": 0.97}, "H1": {"Vzz_1e21_V_per_m2": 2.24, "asymmetry": 0.17, "isotope": "2H", "quadrupole_coupling_size_MHz": 0.155, "highest_NQR_line_MHz": 0.122}, "H2": {"Vzz_1e21_V_per_m2": 2.85, "asymmetry": 0.06, "isotope": "2H", "quadrupole_coupling_size_MHz": 0.197, "highest_NQR_line_MHz": 0.15}, "H3": {"Vzz_1e21_V_per_m2": 2.92, "asymmetry": 0.06, "isotope": "2H", "quadrupole_coupling_size_MHz": 0.202, "highest_NQR_line_MHz": 0.155}, "H4": {"Vzz_1e21_V_per_m2": 2.8, "asymmetry": 0.06, "isotope": "2H", "quadrupole_coupling_size_MHz": 0.194, "highest_NQR_line_MHz": 0.148}, "H5": {"Vzz_1e21_V_per_m2": 2.9, "asymmetry": 0.05, "isotope": "2H", "quadrupole_coupling_size_MHz": 0.201, "highest_NQR_line_MHz": 0.153}, "H6": {"Vzz_1e21_V_per_m2": 3.39, "asymmetry": 0.17, "isotope": "2H", "quadrupole_coupling_size_MHz": 0.234, "highest_NQR_line_MHz": 0.185}, "O1": {"Vzz_1e21_V_per_m2": -12.4, "asymmetry": 0.52, "Vzz_axis": "at 86° to its shortest bond (to C)", "isotope": "17O", "quadrupole_coupling_size_MHz": 7.65, "highest_NQR_line_MHz": 2.19}, "O2": {"Vzz_1e21_V_per_m2": 12.3, "asymmetry": 0.15, "Vzz_axis": "at 46° to the line to its nearest atom, an H", "isotope": "17O", "quadrupole_coupling_size_MHz": 7.62, "highest_NQR_line_MHz": 2.28}, "O3": {"Vzz_1e21_V_per_m2": -16.3, "asymmetry": 0.98, "isotope": "17O", "quadrupole_coupling_size_MHz": 10.1, "highest_NQR_line_MHz": 2.68}}}, "ground_state": {"method": "r²SCAN+rVV10", "program": "dft", "energy_above_hull_meV_per_atom": 227, "magnetic_order": "none"}, "notes_on_the_results": {"notes": ["By Löwdin's projections, O1's p orbital along the axis of Vzz holds 1.80 electrons, and the two across it 1.50 each on average; O2's p orbital along the axis of Vzz holds 1.37 electrons, and the two across it 1.73 each on average; O3's p orbital along the axis of Vzz holds 1.90 electrons, and the two across it 1.50 each on average. These counts move charge from anions to cations, so they compare only between sites with like neighbours, and to about 0.03 electron. In our tests such counts followed large changes of a gradient, but not always those of about 10%.", "Where the asymmetry is near 1, Vzz's sign and axis say little.", "The remaining notes are on the crystal's structure and ground state.", "Its volume ends 7% smaller than in the measured structure from which it began. The calculation leaves out thermal and zero-point expansion.", "Another structure of this formula, a measured one (COD 1513282) in space group P2_1/c too, made of separate C₄H₆O₃ molecules whose atoms are bonded differently, lies 18 meV per atom below the crystal."]}, "run_times": {"this_property": ["r²SCAN+rVV10 single point with electric field gradients (52 atoms, 96 k-points): 14 s on 16 vCPUs (AMD EPYC).", "r²SCAN+rVV10 single point (52 atoms, 96 k-points): 21 s on 16 vCPUs (AMD EPYC).", "Together these used 9.3 vCPU-minutes."]}}